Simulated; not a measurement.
{"formula": "Ag2CdGeSe4", "space_group": "I-42m", "property": "self-trapping of a carrier as a small polaron", "of": {"carrier": "hole"}, "method": {"name": "r²SCAN+rVV10 supercell at one k-point, searched from several distortions in PBEsol, with the carrier's self-interaction avoided by taking its energy from an orbital of the distorted, neutral cell and its forces from a run with a twentieth of it", "program": "VASP 6.6.1, with our DFT code for the permittivities", "known_error": "In 34 cases in oxides and halides, of which only three were free holes, it agreed with measurement on whether a carrier traps itself."}, "notes": ["A starting distortion around a single atom was calculated for Se and Ag, and for no other element.", "The remaining notes are on the crystal's structure and ground state.", "r²SCAN+rVV10 puts Cu's and Ag's filled d levels too high, so such a compound's gap is typically 0.6 to 1.1 eV too narrow, and can close."], "values": {"trapping_energy_eV": 0.0}, "structure": {"cell": {"a": 5.856, "c": 12.126}, "sites": [["Ag", "4d", 0, 0.5, 0.25], ["Cd", "2a", 0, 0, 0], ["Ge", "2b", 0, 0, 0.5], ["Se", "8i", 0.2286, 0.2286, 0.3812]], "relaxed_in": "r²SCAN+rVV10", "starting_structure": "a calculated one, made by putting other elements into a structure from the Materials Project or the Crystallography Open Database and relaxing it with the learned potential PET-OMat"}, "ground_state": {"method": "r²SCAN+rVV10", "program": "our DFT code", "energy_above_hull_meV_per_atom": 21, "magnetic_order": "none"}, "notes_on_the_results": {"notes": ["The supercell has 48 atoms, and its images lie 11.1 Å apart. In that cell, at one mean-value k-point, away from Γ, VASP relaxed four starting distortions with PBEsol, in which none bound the hole, and then the likeliest of them with r²SCAN+rVV10. In r²SCAN+rVV10, at that k-point, the undistorted cell's highest filled orbital is 59% on Se and 38% on Ag, counting only what lies within spheres about the atoms.", "No self-trapped hole was found. From the likeliest starting structure it spread too far to count as localised in both functionals, even when the forces that it exerts on the atoms were artificially increased. So the trapping energy is given as 0. A large polaron, wider than the cell, isn't ruled out."]}, "run_times": {"this_property": ["Our DFT code, r²SCAN single point, 2 runs (8 atoms): 10 s (75 k-points) and 18 s (200 k-points) on 4 vCPUs (AMD EPYC).", "Our DFT code, r²SCAN single point with band energies, 2 runs (8 atoms, 147 k-points): 12 s (bands at 3 k-points) and 26 s (bands at 70 k-points) on 4 vCPUs (AMD EPYC).", "Our DFT code, r²SCAN DFPT permittivity and Born charges with their ground state (8 atoms, 75 k-points): 15 min on 4 vCPUs (AMD EPYC).", "Our DFT code, r²SCAN DFPT Γ-point phonons with their ground state (8 atoms, 75 k-points): 15 min on 16 vCPUs (AMD EPYC).", "pydefect, finite-size charge corrections: 3 s on 4 vCPUs (AMD EPYC)."]}}